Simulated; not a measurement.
{"formula": "Ba2Pd4As3P", "space_group": "P-4m2", "property": "band gap", "method": {"name": "HSE06, without phonons or spin–orbit coupling", "program": "dft", "known_error": "In our tests HSE06 closed several narrow gaps, of up to 0.3 eV, and an optical one of 0.75 eV. A zero can also be false where the real crystal has a lower symmetry."}, "structure": {"cell": {"a": 4.523, "c": 10.165}, "sites": [["Ba", "2g", 0, 0.5, 0.2545], ["Pd", "1a", 0, 0, 0], ["Pd", "1b", 0.5, 0.5, 0], ["Pd", "2g", 0, 0.5, 0.6064], ["As", "1c", 0.5, 0.5, 0.5], ["As", "2g", 0, 0.5, 0.874], ["P", "1d", 0, 0, 0.5]], "relaxed_in": "r²SCAN", "starting_structure": "a calculated one from the Alexandria database"}, "values": {"band_gap_eV": 0.0}, "ground_state": {"method": "r²SCAN", "program": "dft", "energy_above_hull_meV_per_atom": 34, "band_gap_eV": 0.0, "magnetic_order": "none"}, "run_times": {"this_property": ["HSE06 single point with band energies (10 atoms, 72 k-points, bands at 3 k-points): 23 s on 16 vCPUs (AMD EPYC)."]}}